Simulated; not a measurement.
{"formula": "Co2TiSi", "space_group": "Fm-3m", "property": "vacancy", "of": {"defect": "Si vacancy", "ends_as": "Co on Si's site beside a vacancy of Co", "charge": 0}, "method": {"name": "r²SCAN supercell, relaxed in a fixed cell", "program": "dft", "known_error": "In 25 pure metals the vacancy's energy was 0.3 eV from the measured one on average and up to 1.1 eV off; no alloy or metallic compound was checked, and of magnetic compounds only two oxides, whose O vacancies were 0.3 and 0.9 eV too high."}, "notes": ["It is in a ferromagnetic supercell of 64 atoms that repeats every 9.9 Å.", "In the compound the chemical potential of Si is at most its element's, and wherever it is lower, the vacancy costs less by as much.", "The remaining notes are on the crystal's structure and ground state.", "r²SCAN can give a metal moments that are too large, or that the real one lacks, and can choose the wrong order."], "structure": {"cell": {"a": 5.714}, "sites": [["Co", "8c", 0.25, 0.25, 0.25], ["Ti", "4a", 0, 0, 0], ["Si", "4b", 0.5, 0.5, 0.5]], "relaxed_in": "r²SCAN", "starting_structure": "a calculated one from the Materials Project"}, "values": {"formation_energy_with_its_atom_put_in_its_element_eV": 3.05, "the_same_with_no_atom_moved_eV": 4.48, "element_as": "Si (space group Fd-3m)", "change_of_net_moment_muB": -2.0}, "ground_state": {"method": "r²SCAN", "program": "dft", "energy_above_hull_meV_per_atom": 0, "magnetic_order": "ferromagnetic"}, "notes_on_the_results": {"notes": ["Relaxing moves the nearest atoms: 8 Co by between 2.44 Å inwards and 0.11 Å outwards; 6 Ti by 0.08 Å inwards on average. One Co atom moves into the empty site and leaves its own, so the defect is an antisite beside a vacancy of Co. The distances that shorten by 0.4 Å or more, to under 3.6 Å, are 3 Co–Co from 4.04 to 2.50 Å, 3 Co–Ti from 4.74 to 2.85 Å and 1 Co–Co from 4.95 to 2.61 Å.", "A learned potential (PET-OMat) gave DFT its first guess. It also pushed the atoms around this vacancy to look for other minima, and the lowest that it reached in that way led DFT to the form that counts. Such a search can miss a still lower one. Also relaxed: the same site from its first guess, 1.30 eV higher (its largest move is Ti's 0.05 Å). That comparison is only on the relaxation's coarser k-points."]}, "run_times": {"this_property": ["The learned potential PET-OMat, relaxations of a supercell with a vacancy (63 atoms, 1 defect position): 36 s on 16 vCPUs (AMD EPYC).", "r²SCAN relaxation in a fixed cell, 3 runs (3×3×3 k-mesh, spin-polarised): from 30 s to 1.8 min (both of those: 63 atoms, 5 steps) on 16 vCPUs (AMD EPYC), summing to 3.2 min.", "r²SCAN single point, 2 runs (4 atoms, spin-polarised): 5 s (432 k-points) and 8 s (3,456 k-points) on 4 vCPUs (AMD EPYC).", "r²SCAN single point, 2 runs (63 atoms, spin-polarised): 46 s (3×3×3 k-mesh) and 3.2 min (6×6×6 k-mesh) on 16 vCPUs (AMD EPYC).", "Together these used 2.1 vCPU-hours.", "Its runs, timed or not, include those on the perfect crystal, but not any shared ones behind its element's energy."]}}